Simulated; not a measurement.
{"formula": "Ba(SCN)Cl·H2O", "space_group": "Pnma", "property": "shifts of the vibrations at Γ with pressure", "method": {"name": "harmonic modes at Γ, from force constants by displacements in r²SCAN+rVV10, in cells with 2% less and more volume, with the shape and atoms relaxed", "program": "The DFT code, with our own scripts for the modes and their slopes", "known_error": "In our tests on 14 insulators without moments, half of 62 measured slopes, all under 10 cm⁻¹ per GPa, were met within 0.4, and nine in ten within 1.1."}, "notes": ["A Grüneisen parameter is −d ln ν/d ln V, and a slope is that times the frequency over the bulk modulus, both at zero pressure and 0 K.", "Under 50 cm⁻¹ neither a Grüneisen parameter nor a slope counts as a value, since a small error in the forces can change them much.", "In our tests, two codes' Grüneisen parameters differed by up to 0.15 for lines above 170 cm⁻¹, and mostly by up to 0.4 for those from 90 to 150, and none under 90 was compared. For a line near 90 cm⁻¹ that pressure softens fast, they were −5.9 and −4.4.", "Polar modes are taken at their transverse frequencies.", "The remaining notes are on the crystal's structure and ground state.", "The gap in r²SCAN+rVV10 is typically 20 to 30% too narrow, by our tests."], "values": {"highest_mode_slope_cm-1_per_GPa": null, "highest_mode_gruneisen_parameter": null, "least_gruneisen_parameter_of_modes_from_50_cm-1": null, "modes": [{"frequency_cm-1": 26, "symmetry": "B1u", "allowed_in": "infrared", "gruneisen_parameter": null, "slope_cm-1_per_GPa": null, "kinetic_energy_and_motion": "Ba 65%, Cl 18%"}, {"frequency_cm-1": 34, "symmetry": "Au", "allowed_in": "neither Raman nor infrared", "gruneisen_parameter": null, "slope_cm-1_per_GPa": null, "kinetic_energy_and_motion": "Ba 69%, Cl 18%"}, {"frequency_cm-1": 40, "symmetry": "Ag", "allowed_in": "Raman", "gruneisen_parameter": null, "slope_cm-1_per_GPa": null, "kinetic_energy_and_motion": "Ba 40%, O 23%, S 15%"}, {"frequency_cm-1": 44, "symmetry": "B3u", "allowed_in": "infrared", "gruneisen_parameter": null, "slope_cm-1_per_GPa": null, "kinetic_energy_and_motion": "Ba 53%, O 19%, Cl 15%"}, {"frequency_cm-1": 48, "symmetry": "B1g", "allowed_in": "Raman", "gruneisen_parameter": null, "slope_cm-1_per_GPa": null, "kinetic_energy_and_motion": "Ba 56%, S 20%"}, {"frequency_cm-1": 54, "symmetry": "B2g", "allowed_in": "Raman", "gruneisen_parameter": 0.9, "slope_cm-1_per_GPa": 1.7, "kinetic_energy_and_motion": "Ba 64%"}, {"frequency_cm-1": 63, "symmetry": "B3g", "allowed_in": "Raman", "gruneisen_parameter": 1.7, "slope_cm-1_per_GPa": 3.8, "kinetic_energy_and_motion": "Ba 85%"}, {"frequency_cm-1": 64, "symmetry": "B2g", "allowed_in": "Raman", "gruneisen_parameter": 1.1, "slope_cm-1_per_GPa": 2.5, "kinetic_energy_and_motion": "Ba 55%, S 22%"}, {"frequency_cm-1": 69, "symmetry": "Ag", "allowed_in": "Raman", "gruneisen_parameter": null, "slope_cm-1_per_GPa": null, "kinetic_energy_and_motion": "O 57%, Ba 27%"}, {"frequency_cm-1": 72, "symmetry": "B3u", "allowed_in": "infrared", "gruneisen_parameter": null, "slope_cm-1_per_GPa": null, "kinetic_energy_and_motion": "O 65%, Ba 19%; shifts H₂O groups"}, {"frequency_cm-1": 90, "symmetry": "Ag", "allowed_in": "Raman", "gruneisen_parameter": 1.6, "slope_cm-1_per_GPa": 5.3, "kinetic_energy_and_motion": "Ba 64%"}, {"frequency_cm-1": 93, "symmetry": "B1g", "allowed_in": "Raman", "gruneisen_parameter": 2.1, "slope_cm-1_per_GPa": 7.0, "kinetic_energy_and_motion": "S 40%, Ba 33%"}, {"frequency_cm-1": 93, "symmetry": "B2u", "allowed_in": "infrared", "gruneisen_parameter": 2.5, "slope_cm-1_per_GPa": 8.2, "kinetic_energy_and_motion": "S 51%, Ba 19%, O 16%"}, {"frequency_cm-1": 100, "symmetry": "B3u", "allowed_in": "infrared", "gruneisen_parameter": null, "slope_cm-1_per_GPa": null, "kinetic_energy_and_motion": "S 51%; shifts SCN groups"}, {"frequency_cm-1": 102, "symmetry": "Au", "allowed_in": "neither Raman nor infrared", "gruneisen_parameter": 2.8, "slope_cm-1_per_GPa": 10.2, "kinetic_energy_and_motion": "S 62%, O 28%"}, {"frequency_cm-1": 102, "symmetry": "B3g", "allowed_in": "Raman", "gruneisen_parameter": 2.8, "slope_cm-1_per_GPa": 10.2, "kinetic_energy_and_motion": "S 62%, O 27%"}, {"frequency_cm-1": 103, "symmetry": "B1u", "allowed_in": "infrared", "gruneisen_parameter": 1.6, "slope_cm-1_per_GPa": 5.9, "kinetic_energy_and_motion": "S 30%, N 29%, C 17%; shifts SCN groups"}, {"frequency_cm-1": 104, "symmetry": "Ag", "allowed_in": "Raman", "gruneisen_parameter": null, "slope_cm-1_per_GPa": null, "kinetic_energy_and_motion": "S 58%, Ba 26%; shifts SCN groups"}, {"frequency_cm-1": 108, "symmetry": "B2g", "allowed_in": "Raman", "gruneisen_parameter": 1.3, "slope_cm-1_per_GPa": 5.0, "kinetic_energy_and_motion": "S 30%, Ba 30%, N 21%; shifts SCN groups"}, {"frequency_cm-1": 109, "symmetry": "Ag", "allowed_in": "Raman", "gruneisen_parameter": 1.0, "slope_cm-1_per_GPa": 4.0, "kinetic_energy_and_motion": "S 55%, N 16%"}, {"frequency_cm-1": 110, "symmetry": "B3u", "allowed_in": "infrared", "gruneisen_parameter": 1.4, "slope_cm-1_per_GPa": 5.4, "kinetic_energy_and_motion": "S 72%"}, {"frequency_cm-1": 115, "symmetry": "B1u", "allowed_in": "infrared", "gruneisen_parameter": 1.9, "slope_cm-1_per_GPa": 7.8, "kinetic_energy_and_motion": "S 63%, Ba 24%; shifts SCN groups"}, {"frequency_cm-1": 120, "symmetry": "B2g", "allowed_in": "Raman", "gruneisen_parameter": 2.3, "slope_cm-1_per_GPa": 9.9, "kinetic_energy_and_motion": "S 48%, O 24%"}, {"frequency_cm-1": 126, "symmetry": "B1u", "allowed_in": "infrared", "gruneisen_parameter": 2.0, "slope_cm-1_per_GPa": 9.0, "kinetic_energy_and_motion": "O 32%, N 23%, S 20%"}, {"frequency_cm-1": 134, "symmetry": "B2u", "allowed_in": "infrared", "gruneisen_parameter": 1.8, "slope_cm-1_per_GPa": 8.7, "kinetic_energy_and_motion": "Cl 79%, Ba 21%"}, {"frequency_cm-1": 134, "symmetry": "Au", "allowed_in": "neither Raman nor infrared", "gruneisen_parameter": 1.8, "slope_cm-1_per_GPa": 8.7, "kinetic_energy_and_motion": "Cl 80%, Ba 20%"}, {"frequency_cm-1": 135, "symmetry": "B3g", "allowed_in": "Raman", "gruneisen_parameter": 1.8, "slope_cm-1_per_GPa": 8.8, "kinetic_energy_and_motion": "Cl 53%, O 15%"}, {"frequency_cm-1": 143, "symmetry": "B2g", "allowed_in": "Raman", "gruneisen_parameter": 1.7, "slope_cm-1_per_GPa": 8.5, "kinetic_energy_and_motion": "Cl 42%, O 23%"}, {"frequency_cm-1": 144, "symmetry": "Ag", "allowed_in": "Raman", "gruneisen_parameter": 1.6, "slope_cm-1_per_GPa": 8.0, "kinetic_energy_and_motion": "Cl 79%"}, {"frequency_cm-1": 145, "symmetry": "B1g", "allowed_in": "Raman", "gruneisen_parameter": 1.6, "slope_cm-1_per_GPa": 8.0, "kinetic_energy_and_motion": "Cl 81%"}, {"frequency_cm-1": 147, "symmetry": "B2g", "allowed_in": "Raman", "gruneisen_parameter": 1.6, "slope_cm-1_per_GPa": 8.5, "kinetic_energy_and_motion": "Cl 45%, Ba 24%"}, {"frequency_cm-1": 147, "symmetry": "B1u", "allowed_in": "infrared", "gruneisen_parameter": 2.3, "slope_cm-1_per_GPa": 11.8, "kinetic_energy_and_motion": "Cl 71%, Ba 20%"}, {"frequency_cm-1": 147, "symmetry": "B3u", "allowed_in": "infrared", "gruneisen_parameter": 2.2, "slope_cm-1_per_GPa": 11.7, "kinetic_energy_and_motion": "Cl 77%, Ba 22%"}, {"frequency_cm-1": 148, "symmetry": "Au", "allowed_in": "neither Raman nor infrared", "gruneisen_parameter": 2.5, "slope_cm-1_per_GPa": 13.2, "kinetic_energy_and_motion": "O 33%, S 23%"}, {"frequency_cm-1": 148, "symmetry": "Ag", "allowed_in": "Raman", "gruneisen_parameter": 0.9, "slope_cm-1_per_GPa": 4.8, "kinetic_energy_and_motion": "N 37%, Cl 34%"}, {"frequency_cm-1": 155, "symmetry": "B1u", "allowed_in": "infrared", "gruneisen_parameter": 2.2, "slope_cm-1_per_GPa": 11.9, "kinetic_energy_and_motion": "O 43%, Cl 27%"}, {"frequency_cm-1": 155, "symmetry": "B2g", "allowed_in": "Raman", "gruneisen_parameter": 1.9, "slope_cm-1_per_GPa": 10.6, "kinetic_energy_and_motion": "O 37%, Cl 29%, N 23%"}, {"frequency_cm-1": 157, "symmetry": "B3u", "allowed_in": "infrared", "gruneisen_parameter": 0.8, "slope_cm-1_per_GPa": 4.5, "kinetic_energy_and_motion": "N 61%, C 20%"}, {"frequency_cm-1": 157, "symmetry": "B3g", "allowed_in": "Raman", "gruneisen_parameter": 2.1, "slope_cm-1_per_GPa": 11.6, "kinetic_energy_and_motion": "Cl 43%, O 19%"}, {"frequency_cm-1": 163, "symmetry": "B2u", "allowed_in": "infrared", "gruneisen_parameter": 2.3, "slope_cm-1_per_GPa": 13.1, "kinetic_energy_and_motion": "N 31%, O 30%, S 26%; turns SCN groups"}, {"frequency_cm-1": 165, "symmetry": "B1g", "allowed_in": "Raman", "gruneisen_parameter": 2.2, "slope_cm-1_per_GPa": 12.9, "kinetic_energy_and_motion": "O 30%, N 24%, S 21%"}, {"frequency_cm-1": 179, "symmetry": "B1u", "allowed_in": "infrared", "gruneisen_parameter": 1.09, "slope_cm-1_per_GPa": 7.0, "kinetic_energy_and_motion": "Cl 58%, N 25%"}, {"frequency_cm-1": 181, "symmetry": "Ag", "allowed_in": "Raman", "gruneisen_parameter": 1.35, "slope_cm-1_per_GPa": 8.7, "kinetic_energy_and_motion": "Cl 73%, N 16%"}, {"frequency_cm-1": 183, "symmetry": "B2g", "allowed_in": "Raman", "gruneisen_parameter": 1.4, "slope_cm-1_per_GPa": 9.1, "kinetic_energy_and_motion": "Cl 65%, N 19%"}, {"frequency_cm-1": 191, "symmetry": "B3u", "allowed_in": "infrared", "gruneisen_parameter": 0.95, "slope_cm-1_per_GPa": 6.4, "kinetic_energy_and_motion": "Cl 79%"}, {"frequency_cm-1": 203, "symmetry": "B2u", "allowed_in": "infrared", "gruneisen_parameter": null, "slope_cm-1_per_GPa": null, "kinetic_energy_and_motion": "N 35%, O 33%, C 15%"}, {"frequency_cm-1": 203, "symmetry": "B1g", "allowed_in": "Raman", "gruneisen_parameter": null, "slope_cm-1_per_GPa": null, "kinetic_energy_and_motion": "N 35%, O 32%, C 15%"}, {"frequency_cm-1": 210, "symmetry": "Au", "allowed_in": "neither Raman nor infrared", "gruneisen_parameter": 1.12, "slope_cm-1_per_GPa": 8.3, "kinetic_energy_and_motion": "N 53%, O 21%; turns SCN groups"}, {"frequency_cm-1": 211, "symmetry": "B3g", "allowed_in": "Raman", "gruneisen_parameter": 1.12, "slope_cm-1_per_GPa": 8.4, "kinetic_energy_and_motion": "N 53%, O 20%; turns SCN groups"}, {"frequency_cm-1": 260, "symmetry": "B1u", "allowed_in": "infrared", "gruneisen_parameter": 1.69, "slope_cm-1_per_GPa": 15.6, "kinetic_energy_and_motion": "O 78%; shifts H₂O groups"}, {"frequency_cm-1": 262, "symmetry": "B2g", "allowed_in": "Raman", "gruneisen_parameter": 1.71, "slope_cm-1_per_GPa": 15.8, "kinetic_energy_and_motion": "O 77%; shifts H₂O groups"}, {"frequency_cm-1": 271, "symmetry": "Ag", "allowed_in": "Raman", "gruneisen_parameter": 1.22, "slope_cm-1_per_GPa": 11.7, "kinetic_energy_and_motion": "O 78%; shifts H₂O groups"}, {"frequency_cm-1": 273, "symmetry": "B3u", "allowed_in": "infrared", "gruneisen_parameter": 1.2, "slope_cm-1_per_GPa": 11.6, "kinetic_energy_and_motion": "O 76%; shifts H₂O groups"}, {"frequency_cm-1": 291, "symmetry": "B2u", "allowed_in": "infrared", "gruneisen_parameter": null, "slope_cm-1_per_GPa": null, "kinetic_energy_and_motion": "H 95%; turns H₂O groups"}, {"frequency_cm-1": 291, "symmetry": "B1g", "allowed_in": "Raman", "gruneisen_parameter": null, "slope_cm-1_per_GPa": null, "kinetic_energy_and_motion": "H 95%; turns H₂O groups"}, {"frequency_cm-1": 404, "symmetry": "Ag", "allowed_in": "Raman", "gruneisen_parameter": null, "slope_cm-1_per_GPa": null, "kinetic_energy_and_motion": "H 94%; turns H₂O groups"}, {"frequency_cm-1": 404, "symmetry": "B3u", "allowed_in": "infrared", "gruneisen_parameter": null, "slope_cm-1_per_GPa": null, "kinetic_energy_and_motion": "H 94%; turns H₂O groups"}, {"frequency_cm-1": 411, "symmetry": "B2u", "allowed_in": "infrared", "gruneisen_parameter": null, "slope_cm-1_per_GPa": null, "kinetic_energy_and_motion": "H 91%; turns H₂O groups"}, {"frequency_cm-1": 411, "symmetry": "B1g", "allowed_in": "Raman", "gruneisen_parameter": null, "slope_cm-1_per_GPa": null, "kinetic_energy_and_motion": "H 91%; turns H₂O groups"}, {"frequency_cm-1": 412, "symmetry": "Au", "allowed_in": "neither Raman nor infrared", "gruneisen_parameter": -0.13, "slope_cm-1_per_GPa": -1.9, "kinetic_energy_and_motion": "H 86%; turns H₂O groups"}, {"frequency_cm-1": 412, "symmetry": "B3g", "allowed_in": "Raman", "gruneisen_parameter": -0.13, "slope_cm-1_per_GPa": -1.9, "kinetic_energy_and_motion": "H 86%; turns H₂O groups"}, {"frequency_cm-1": 442, "symmetry": "B3g", "allowed_in": "Raman", "gruneisen_parameter": null, "slope_cm-1_per_GPa": null, "kinetic_energy_and_motion": "H 67%, C 25%; turns H₂O groups"}, {"frequency_cm-1": 442, "symmetry": "Au", "allowed_in": "neither Raman nor infrared", "gruneisen_parameter": null, "slope_cm-1_per_GPa": null, "kinetic_energy_and_motion": "H 67%, C 25%; turns H₂O groups"}, {"frequency_cm-1": 471, "symmetry": "B1u", "allowed_in": "infrared", "gruneisen_parameter": null, "slope_cm-1_per_GPa": null, "kinetic_energy_and_motion": "C 68%, N 20%; bends SCN groups"}, {"frequency_cm-1": 475, "symmetry": "B2g", "allowed_in": "Raman", "gruneisen_parameter": null, "slope_cm-1_per_GPa": null, "kinetic_energy_and_motion": "C 68%, N 22%; bends SCN groups"}, {"frequency_cm-1": 481, "symmetry": "Ag", "allowed_in": "Raman", "gruneisen_parameter": -0.04, "slope_cm-1_per_GPa": -0.7, "kinetic_energy_and_motion": "C 72%, N 21%; bends SCN groups"}, {"frequency_cm-1": 481, "symmetry": "B3u", "allowed_in": "infrared", "gruneisen_parameter": -0.04, "slope_cm-1_per_GPa": -0.7, "kinetic_energy_and_motion": "C 72%, N 21%; bends SCN groups"}, {"frequency_cm-1": 491, "symmetry": "B2u", "allowed_in": "infrared", "gruneisen_parameter": -0.05, "slope_cm-1_per_GPa": -0.8, "kinetic_energy_and_motion": "C 71%, N 23%; bends SCN groups"}, {"frequency_cm-1": 491, "symmetry": "B1g", "allowed_in": "Raman", "gruneisen_parameter": -0.05, "slope_cm-1_per_GPa": -0.8, "kinetic_energy_and_motion": "C 71%, N 23%; bends SCN groups"}, {"frequency_cm-1": 519, "symmetry": "Au", "allowed_in": "neither Raman nor infrared", "gruneisen_parameter": null, "slope_cm-1_per_GPa": null, "kinetic_energy_and_motion": "C 46%, H 35%, N 15%; bends SCN groups"}, {"frequency_cm-1": 519, "symmetry": "B3g", "allowed_in": "Raman", "gruneisen_parameter": null, "slope_cm-1_per_GPa": null, "kinetic_energy_and_motion": "C 46%, H 35%, N 15%; bends SCN groups"}, {"frequency_cm-1": 612, "symmetry": "B1u", "allowed_in": "infrared", "gruneisen_parameter": null, "slope_cm-1_per_GPa": null, "kinetic_energy_and_motion": "H 87%; turns H₂O groups"}, {"frequency_cm-1": 627, "symmetry": "B2g", "allowed_in": "Raman", "gruneisen_parameter": null, "slope_cm-1_per_GPa": null, "kinetic_energy_and_motion": "H 89%; turns H₂O groups"}, {"frequency_cm-1": 795, "symmetry": "Ag", "allowed_in": "Raman", "gruneisen_parameter": 0.15, "slope_cm-1_per_GPa": 4.2, "kinetic_energy_and_motion": "S 43%, N 38%, C 19%; stretches C–S"}, {"frequency_cm-1": 795, "symmetry": "B3u", "allowed_in": "infrared", "gruneisen_parameter": 0.15, "slope_cm-1_per_GPa": 4.2, "kinetic_energy_and_motion": "S 43%, N 38%, C 19%; stretches C–S"}, {"frequency_cm-1": 796, "symmetry": "B1u", "allowed_in": "infrared", "gruneisen_parameter": 0.15, "slope_cm-1_per_GPa": 4.2, "kinetic_energy_and_motion": "S 43%, N 38%, C 19%; stretches C–S"}, {"frequency_cm-1": 796, "symmetry": "B2g", "allowed_in": "Raman", "gruneisen_parameter": 0.15, "slope_cm-1_per_GPa": 4.2, "kinetic_energy_and_motion": "S 43%, N 38%, C 19%; stretches C–S"}, {"frequency_cm-1": 1629, "symmetry": "Ag", "allowed_in": "Raman", "gruneisen_parameter": null, "slope_cm-1_per_GPa": null, "kinetic_energy_and_motion": "H 92%; bends H₂O groups"}, {"frequency_cm-1": 1629, "symmetry": "B3u", "allowed_in": "infrared", "gruneisen_parameter": null, "slope_cm-1_per_GPa": null, "kinetic_energy_and_motion": "H 92%; bends H₂O groups"}, {"frequency_cm-1": 1639, "symmetry": "B1u", "allowed_in": "infrared", "gruneisen_parameter": -0.07, "slope_cm-1_per_GPa": -3.9, "kinetic_energy_and_motion": "H 93%; bends H₂O groups"}, {"frequency_cm-1": 1643, "symmetry": "B2g", "allowed_in": "Raman", "gruneisen_parameter": -0.08, "slope_cm-1_per_GPa": -4.5, "kinetic_energy_and_motion": "H 93%; bends H₂O groups"}, {"frequency_cm-1": 2119, "symmetry": "Ag", "allowed_in": "Raman", "gruneisen_parameter": 0.07, "slope_cm-1_per_GPa": 5.2, "kinetic_energy_and_motion": "C 61%, N 39%; stretches C–N"}, {"frequency_cm-1": 2119, "symmetry": "B3u", "allowed_in": "infrared", "gruneisen_parameter": 0.07, "slope_cm-1_per_GPa": 5.3, "kinetic_energy_and_motion": "C 61%, N 39%; stretches C–N"}, {"frequency_cm-1": 2123, "symmetry": "B1u", "allowed_in": "infrared", "gruneisen_parameter": 0.08, "slope_cm-1_per_GPa": 5.9, "kinetic_energy_and_motion": "C 61%, N 39%; stretches C–N"}, {"frequency_cm-1": 2126, "symmetry": "B2g", "allowed_in": "Raman", "gruneisen_parameter": 0.07, "slope_cm-1_per_GPa": 5.6, "kinetic_energy_and_motion": "C 61%, N 39%; stretches C–N"}, {"frequency_cm-1": 3599, "symmetry": "Ag", "allowed_in": "Raman", "gruneisen_parameter": null, "slope_cm-1_per_GPa": null, "kinetic_energy_and_motion": "H 96%; stretches O–H symmetrically"}, {"frequency_cm-1": 3599, "symmetry": "B3u", "allowed_in": "infrared", "gruneisen_parameter": null, "slope_cm-1_per_GPa": null, "kinetic_energy_and_motion": "H 96%; stretches O–H symmetrically"}, {"frequency_cm-1": 3604, "symmetry": "B1u", "allowed_in": "infrared", "gruneisen_parameter": null, "slope_cm-1_per_GPa": null, "kinetic_energy_and_motion": "H 96%; stretches O–H symmetrically"}, {"frequency_cm-1": 3617, "symmetry": "B2g", "allowed_in": "Raman", "gruneisen_parameter": null, "slope_cm-1_per_GPa": null, "kinetic_energy_and_motion": "H 96%; stretches O–H symmetrically"}, {"frequency_cm-1": 3639, "symmetry": "B2u", "allowed_in": "infrared", "gruneisen_parameter": null, "slope_cm-1_per_GPa": null, "kinetic_energy_and_motion": "H 93%; stretches O–H antisymmetrically"}, {"frequency_cm-1": 3639, "symmetry": "B1g", "allowed_in": "Raman", "gruneisen_parameter": null, "slope_cm-1_per_GPa": null, "kinetic_energy_and_motion": "H 93%; stretches O–H antisymmetrically"}, {"frequency_cm-1": 3639, "symmetry": "Au", "allowed_in": "neither Raman nor infrared", "gruneisen_parameter": null, "slope_cm-1_per_GPa": null, "kinetic_energy_and_motion": "H 93%; stretches O–H antisymmetrically"}, {"frequency_cm-1": 3639, "symmetry": "B3g", "allowed_in": "Raman", "gruneisen_parameter": null, "slope_cm-1_per_GPa": null, "kinetic_energy_and_motion": "H 93%; stretches O–H antisymmetrically"}], "bulk_modulus_GPa": 28, "percent_change_of_axes_for_1_percent_of_volume": {"a": 0.18, "b": 0.24, "c": 0.58}}, "structure": {"cell": {"a": 5.849, "b": 4.732, "c": 19.899}, "sites": [["Ba", "4c", 0.2392, 0.25, 0.0834], ["C", "4c", 0.1847, 0.25, 0.8528], ["O", "4c", 0.1654, 0.25, 0.2174], ["N", "4c", -0.0083, 0.25, 0.869], ["H", "8d", 0.1122, 0.0882, 0.2431], ["S", "4c", 0.4529, 0.25, 0.8298], ["Cl", "4c", 0.2389, 0.25, 0.4774]], "relaxed_in": "r²SCAN+rVV10", "starting_structure": "a calculated one from the Materials Project"}, "ground_state": {"method": "r²SCAN+rVV10", "program": "dft", "energy_above_hull_meV_per_atom": 105, "magnetic_order": "none"}, "notes_on_the_results": {"notes": ["The lines at 44, 69, 72, 100, 104, 203, 203, 291, 291, 404, 404, 411, 411, 442, 442, 471, 475, 519, 519, 612, 627, 1629, 1629, 3599, 3599, 3604, 3617, 3639, 3639, 3639 and 3639 cm⁻¹ move too unevenly on the two sides to have a single slope. Squeezing and stretching give Grüneisen parameters of 4.79 and −2.03 at 44 cm⁻¹; 6.32 and −3.07 at 69 cm⁻¹; 4.81 and −0.24 at 72 cm⁻¹; 4.38 and 1.31 at 100 cm⁻¹; 3.91 and 2.14 at 104 cm⁻¹; 1.81 and 0.77 at 203 cm⁻¹; 1.82 and 0.77 at 203 cm⁻¹; 1.59 and −5.50 at 291 cm⁻¹; 1.59 and −5.50 at 291 cm⁻¹; 5.63 and −0.95 at 404 cm⁻¹; 5.62 and −0.95 at 404 cm⁻¹; 1.31 and 0.01 at 411 cm⁻¹; 1.31 and 0.01 at 411 cm⁻¹; 1.55 and −1.42 at 442 cm⁻¹; 1.55 and −1.42 at 442 cm⁻¹; 0.16 and −0.29 at 471 cm⁻¹; 0.15 and −0.18 at 475 cm⁻¹; 0.58 and −0.55 at 519 cm⁻¹; 0.58 and −0.55 at 519 cm⁻¹; 1.94 and −0.88 at 612 cm⁻¹; 2.17 and −0.57 at 627 cm⁻¹; −0.08 and 0.01 at 1629 cm⁻¹; −0.08 and 0.01 at 1629 cm⁻¹; −0.12 and −0.05 at 3599 cm⁻¹; −0.12 and −0.05 at 3599 cm⁻¹; −0.11 and −0.05 at 3604 cm⁻¹; −0.11 and −0.04 at 3617 cm⁻¹; −0.17 and −0.10 at 3639 cm⁻¹; −0.17 and −0.10 at 3639 cm⁻¹; −0.17 and −0.09 at 3639 cm⁻¹; −0.17 and −0.09 at 3639 cm⁻¹. Any other figure for such a line is the mean of the two sides', and counts as no value.", "A separate calculation of its harmonic spectrum, by frozen waves, found no imaginary mode at its own wavevectors."]}, "run_times": {"this_property": ["r²SCAN+rVV10 relaxation in a fixed cell, 6 runs (32 atoms, 64 k-points): from 15 s (1 step) to 46 s (6 steps) on 16 vCPUs (AMD EPYC), summing to 3.1 min.", "r²SCAN+rVV10 finite-difference Γ-point phonons with their ground state, 3 runs (32 atoms, 16 k-points): 2.5 to 3.3 min each on 16 vCPUs (Intel Xeon), summing to 8.4 min.", "Together these used 3.1 vCPU-hours."]}}